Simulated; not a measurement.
{"formula": "CaCoN3", "space_group": "C2/m", "property": "electronic permittivity and Born charges", "method": {"name": "HSE06 perturbation theory, with the ions held, on the structure from r²SCAN, in its magnetic order and averaged over that order's domains", "program": "dft", "known_error": "In our tests of HSE06 on 15 magnetic insulators, beside four in which it gave no value or didn't finish, the electronic permittivity was typically 6% from the measured one, and no crystal's mean error was much over 10%, except in two compounds of Eu, whose values were 20 and 51% too high."}, "notes": ["The indices and the reflectance, at normal incidence, hold well below the gap and above the vibrations, and the polarisability is by Clausius and Mossotti's relation. A single permittivity is a mean over directions, and the single index and the reflectance follow from the mean electronic permittivity. The principal indices are listed lowest first, and the birefringence is their spread.", "Tensors have x along a and y in the plane of a and b, and a Born tensor is that of the atom at its site's listed position, with a row for each direction of the field. An element's sites are numbered in the structure's order.", "The structure's stability wasn't tested in HSE06.", "The remaining notes are on the crystal's structure and ground state.", "r²SCAN can choose the wrong magnetic order, or give one to a crystal that really has none."], "caution": "Some of these results are doubtful; see the notes after them.", "values": {"electronic_permittivity": 6.52, "refractive_index": 2.55, "principal_refractive_indices": [1.888, 2.148, 3.373], "birefringence": 1.485, "reflectance_below_the_gap": 0.191, "electronic_polarisability_Å3_per_formula_unit": 11.4, "electronic_permittivity_tensor": [[4.66, 0, 0.57], [0, 3.57, 0], [0.57, 0, 11.3]], "born_charges_e": [{"site": "Ca", "mean": 2.72, "tensor": [[2.68, 0, 0.08], [0, 2.42, 0], [-0.2, 0, 3.06]]}, {"site": "Co", "mean": 0.08, "tensor": [[0.35, 0, -0.05], [0, -0.01, 0], [-0.14, 0, -0.12]]}, {"site": "N1", "mean": -3.25, "tensor": [[-0.39, 0, -0.79], [0, -0.71, 0], [-0.3, 0, -8.66]]}, {"site": "N2", "mean": -2.18, "tensor": [[-2.73, 0, -0.05], [0, -1.61, 0], [0.29, 0, -2.21]]}, {"site": "N3", "mean": 2.64, "tensor": [[0.08, 0, 0.8], [0, -0.1, 0], [0.35, 0, 7.93]]}]}, "structure": {"cell": {"a": 11.216, "b": 3.69, "c": 7.451, "beta": 107.27}, "sites": [["Ca", "4i", 0.1752, 0, 0.3034], ["Co", "4i", 0.4557, 0, 0.3474], ["N", "4i", 0.3524, 0, 0.9481], ["N", "4i", 0.3769, 0, 0.5298], ["N", "4i", 0.3906, 0, 0.1108]], "relaxed_in": "r²SCAN", "starting_structure": "a calculated one from the Open Quantum Materials Database"}, "ground_state": {"method": "r²SCAN", "program": "dft", "energy_above_hull_meV_per_atom": 29, "magnetic_order": "antiferromagnetic"}, "notes_on_the_results": {"notes": ["Where the gap without exact exchange is narrow or closed, as it is here, HSE06's electronic permittivity can be far off.", "The remaining notes are on the crystal's structure and ground state.", "Without a U, the gap in r²SCAN of a compound with moments on an open d shell can be several times too narrow."]}, "run_times": {"this_property": ["HSE06 single point (20 atoms, 36 k-points, spin-polarised): 45 s on 16 vCPUs (AMD EPYC).", "HSE06 DFPT permittivity and Born charges with their ground state (20 atoms, 36 k-points, further k-points of its own for the field's response, spin-polarised): 12 min on 32 vCPUs (AMD EPYC).", "Together these used 6.7 vCPU-hours."]}}